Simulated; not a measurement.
{"formula": "Sr2ScGaO5", "space_group": "Ima2", "property": "electric field gradients and quadrupole couplings", "method": {"name": "r²SCAN", "program": "dft", "known_error": "In our tests on 74 crystals, 83 quadrupole couplings of various elements lay typically 10% from the measured ones, and within 25% four times in five, though small ones can be far off."}, "notes": ["The gradients are for atoms at rest. Vzz is the tensor's principal value of largest size. A coupling is the size of eQVzz/h, for the isotope's tabulated quadrupole moment Q (Stone, IAEA, INDC(NDS)-0833, 2021). A site's number counts its element's sites in the structure's order.", "The remaining notes are on the crystal's structure and ground state.", "The gap in r²SCAN is typically 20 to 30% too narrow, by our tests."], "structure": {"cell": {"a": 15.11, "b": 5.925, "c": 5.697}, "sites": [["Sr", "8c", 0.1116, 0.0205, 0], ["Sc", "4a", 0, 0, 0.4937], ["Ga", "4b", 0.25, 0.5722, 0.0237], ["O", "4b", 0.25, 0.6593, 0.3445], ["O", "8c", 0.012, 0.7465, 0.2458], ["O", "8c", 0.1441, 0.0663, 0.472]], "relaxed_in": "r²SCAN", "starting_structure": "a calculated one from the Materials Project"}, "values": {"sites": {"Sr": {"Vzz_1e21_V_per_m2": 5.19, "asymmetry": 0.6, "isotope": "87Sr", "quadrupole_coupling_size_MHz": 38.2, "highest_NQR_line_MHz": 6.18}, "Sc": {"Vzz_1e21_V_per_m2": 6.35, "asymmetry": 0.31, "isotope": "45Sc", "quadrupole_coupling_size_MHz": 33.8, "highest_NQR_line_MHz": 7.17}, "Ga": {"Vzz_1e21_V_per_m2": -8.24, "asymmetry": 0.18, "Vzz_axis": "along a", "isotope": "69Ga", "quadrupole_coupling_size_MHz": 34.1, "highest_NQR_line_MHz": 17.1}, "O1": {"Vzz_1e21_V_per_m2": 7.99, "asymmetry": 0.62, "isotope": "17O", "quadrupole_coupling_size_MHz": 4.95, "highest_NQR_line_MHz": 1.39}, "O2": {"Vzz_1e21_V_per_m2": -1.86, "asymmetry": 0.17, "isotope": "17O", "quadrupole_coupling_size_MHz": 1.15, "highest_NQR_line_MHz": 0.343}, "O3": {"Vzz_1e21_V_per_m2": 6.35, "asymmetry": 0.21, "isotope": "17O", "quadrupole_coupling_size_MHz": 3.93, "highest_NQR_line_MHz": 1.17}}}, "ground_state": {"method": "r²SCAN", "program": "dft", "energy_above_hull_meV_per_atom": 0, "magnetic_order": "none"}, "notes_on_the_results": {"notes": ["By Löwdin's projections, Ga's p orbital along the axis of Vzz holds 0.47 electrons, and the two across it 0.44 each on average. These counts move charge from anions to cations, so they compare only between sites with like neighbours, and to about 0.03 electron. So small an imbalance says little about the gradient."]}, "run_times": {"this_property": ["r²SCAN single point with electric field gradients (18 atoms, 147 k-points): 15 s on 4 vCPUs (AMD EPYC).", "r²SCAN single point (18 atoms, 147 k-points): 26 s on 4 vCPUs (AMD EPYC).", "Together these used 2.7 vCPU-minutes."]}}